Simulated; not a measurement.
{"formula": "Na2TlBr5", "space_group": "Cmcm", "property": "electric field gradients and quadrupole couplings", "method": {"name": "r²SCAN+rVV10", "program": "dft", "known_error": "In our tests on 74 crystals, 83 quadrupole couplings of various elements lay typically 10% from the measured ones, and within 25% four times in five, though small ones can be far off."}, "notes": ["The gradients are for atoms at rest. Vzz is the tensor's principal value of largest size. A coupling is the size of eQVzz/h, for the isotope's tabulated quadrupole moment Q (Stone, IAEA, INDC(NDS)-0833, 2021). A site's number counts its element's sites in the structure's order.", "Spin–orbit coupling is left out, which can move the gradients at and beside Tl. In our tests it moved some heavy elements' by next to nothing, and Bi's in Bi₂Se₃ by over half.", "We haven't compared a gradient at Tl with measurement, so the known error doesn't cover it."], "caution": "The crystal's structure or ground state is in some doubt; see the notes after the results.", "values": {"sites": {"Na": {"Vzz_1e21_V_per_m2": 0.61, "asymmetry": 0.73, "isotope": "23Na", "quadrupole_coupling_size_MHz": 1.54, "highest_NQR_line_MHz": 0.832}, "Tl": {"Vzz_1e21_V_per_m2": 27.2, "asymmetry": 0.1}, "Br1": {"Vzz_1e21_V_per_m2": 26.9, "asymmetry": 0.13, "Vzz_axis": "along a (towards a neighbouring Tl)", "isotope": "79Br", "quadrupole_coupling_size_MHz": 201, "highest_NQR_line_MHz": 101}, "Br2": {"Vzz_1e21_V_per_m2": 38.5, "asymmetry": 0.19, "Vzz_axis": "towards a neighbouring Tl", "isotope": "79Br", "quadrupole_coupling_size_MHz": 287, "highest_NQR_line_MHz": 144}, "Br3": {"Vzz_1e21_V_per_m2": 29.4, "asymmetry": 0.25, "Vzz_axis": "towards a neighbouring Tl", "isotope": "79Br", "quadrupole_coupling_size_MHz": 219, "highest_NQR_line_MHz": 111}}}, "structure": {"cell": {"a": 5.824, "b": 13.673, "c": 13.403}, "sites": [["Na", "8f", 0, 0.1647, 0.0709], ["Tl", "4c", 0, 0.8088, 0.25], ["Br", "4c", 0, 0.2862, 0.25], ["Br", "8f", 0, 0.0525, 0.6103], ["Br", "8f", 0, 0.3266, 0.5979]], "relaxed_in": "r²SCAN+rVV10", "starting_structure": "a calculated one from the Alexandria database"}, "ground_state": {"method": "r²SCAN+rVV10", "program": "dft", "energy_above_hull_meV_per_atom": 58, "magnetic_order": "none"}, "notes_on_the_results": {"notes": ["By Löwdin's projections, Br1's p orbital along the axis of Vzz holds 1.63 electrons, and the two across it 1.92 each on average; Br2's p orbital along the axis of Vzz holds 1.57 electrons, and the two across it 1.93 each on average; Br3's p orbital along the axis of Vzz holds 1.63 electrons, and the two across it 1.92 each on average. These counts move charge from anions to cations, so they compare only between sites with like neighbours, and to about 0.03 electron. In our tests such counts followed large changes of a gradient, but not always those of about 10%.", "The remaining notes are on the crystal's structure and ground state.", "At its size, the gap in r²SCAN+rVV10 is typically 20 to 40% too narrow, by our tests, and can be under half the real one."]}, "run_times": {"this_property": ["r²SCAN+rVV10 single point with electric field gradients (16 atoms, 80 k-points): 12 s on 16 vCPUs (Intel Xeon).", "r²SCAN+rVV10 single point (16 atoms, 80 k-points): 13 s on 16 vCPUs (Intel Xeon).", "Together these used 6.7 vCPU-minutes."]}}